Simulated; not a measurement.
{"formula": "BaZr(PO4)2", "space_group": "C2/m", "property": "dielectric response", "method": {"name": "r²SCAN perturbation theory, at 0 K", "program": "dft", "known_error": "In our tests against measurements, in r²SCAN, electronic permittivities under 5, in transition metals' compounds, were typically 10% off (4 crystals), and static ones under 20 were 4% off (85, mostly measured at room temperature)."}, "notes": ["The indices and the reflectance, at normal incidence, hold well below the gap and above the vibrations, and the polarisability is by Clausius and Mossotti's relation. A single permittivity is a mean over directions, and the single index and the reflectance follow from the mean electronic permittivity. The principal indices are listed lowest first, and the birefringence is their spread.", "Tensors have x along a and y in the plane of a and b, and a Born tensor is that of the atom at its site's listed position, with a row for each direction of the field. An element's sites are numbered in the structure's order.", "The listed frequencies are harmonic, at Γ and transverse, with each degenerate set given once. Stability away from Γ wasn't calculated.", "The remaining notes are on the crystal's structure and ground state.", "The gap in r²SCAN is typically 20 to 30% too narrow, by our tests."], "structure": {"cell": {"a": 8.564, "b": 5.334, "c": 7.911, "beta": 93.41}, "sites": [["Ba", "2a", 0, 0, 0], ["Zr", "2c", 0, 0, 0.5], ["P", "4i", 0.3638, 0, 0.7209], ["O", "4i", 0.2287, 0, 0.5846], ["O", "4i", 0.3125, 0, 0.9003], ["O", "8j", 0.0351, 0.2645, 0.3093]], "relaxed_in": "r²SCAN", "starting_structure": "a calculated one from the Materials Project"}, "values": {"static_permittivity": 13.6, "electronic_permittivity": 2.89, "ionic_permittivity": 10.7, "refractive_index": 1.7, "principal_refractive_indices": [1.688, 1.697, 1.717], "birefringence": 0.029, "reflectance_below_the_gap": 0.067, "electronic_polarisability_Å3_per_formula_unit": 16.6, "static_permittivity_tensor": [[11.6, 0, -0.42], [0, 20.7, 0], [-0.42, 0, 8.46]], "electronic_permittivity_tensor": [[2.91, 0, 0.05], [0, 2.88, 0], [0.05, 0, 2.88]], "born_charges_e": [{"site": "Ba", "mean": 2.72, "tensor": [[2.49, 0, 0.1], [0, 2.48, 0], [-0.16, 0, 3.18]]}, {"site": "Zr", "mean": 5.32, "tensor": [[5.81, 0, -0.7], [0, 5.23, 0], [0.77, 0, 4.93]]}, {"site": "P", "mean": 3.97, "tensor": [[4.03, 0, 0.59], [0, 4.28, 0], [-0.22, 0, 3.58]]}, {"site": "O1", "mean": -2.07, "tensor": [[-3.42, 0, -1.32], [0, -1.13, 0], [-1.11, 0, -1.66]]}, {"site": "O2", "mean": -1.72, "tensor": [[-1.62, 0, 0.19], [0, -1.4, 0], [0.47, 0, -2.13]]}, {"site": "O3", "mean": -2.1, "tensor": [[-1.57, -0.95, 0.42], [-0.9, -2.8, 0.83], [0.28, 0.52, -1.92]]}], "infrared_active_frequencies_cm-1": [43, 60, 96, 116, 162, 187, 245, 255, 359, 391, 416, 523, 579, 624, 948, 962, 1022, 1103], "permittivity_that_each_adds": [4.24, 1.08, 0.08, 0.88, 0.35, 0.02, 1.31, 1.18, 0.45, 0.03, 0.11, 0.1, 0.01, 0.06, 0.31, 0.22, 0.11, 0.13], "other_optical_frequencies_cm-1": [94, 134, 169, 206, 235, 334, 410, 448, 542, 576, 638, 966, 987, 1042, 1191], "highest_polar_longitudinal_frequency_cm-1": 1191}, "ground_state": {"method": "r²SCAN", "program": "dft", "energy_above_hull_meV_per_atom": 0, "magnetic_order": "none"}, "notes_on_the_results": {"notes": ["Of the 10.7 that the ions add to the mean permittivity, 4.24 comes from the vibration at 43 cm⁻¹ (kinetic energy 51% Ba and 38% O), 1.31 from that at 245 cm⁻¹ (62% Zr and 32% O) and 1.18 from that at 255 cm⁻¹ (49% Zr and 48% O). The polar vibrations' mean frequency, weighted by what each adds and taken over inverse squares, is 63 cm⁻¹.", "The lowest optical vibration's kinetic energy is 51% Ba and 38% O, and the highest one's 58% O and 42% P.", "The structure's symmetry forbids piezoelectricity."]}, "run_times": {"this_property": ["r²SCAN DFPT Γ-point phonons, permittivity and Born charges with their ground state (12 atoms, 48 k-points, further k-points of its own for the field's response): 20 s on 16 vCPUs (AMD EPYC)."]}}